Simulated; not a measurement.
{"formula": "La2Pd6BSb", "space_group": "R-3m", "property": "plasma frequency and Fermi velocity", "method": {"name": "r²SCAN", "program": "The DFT code and BoltzTraP2 26.3.1", "known_error": "In our tests on 28 metals, its plasma frequencies missed the measured ones by 13% in the median and were mostly too high, most of all in the magnets Fe and FeSn, at 1.7 and 2.6 times the measured."}, "notes": ["BoltzTraP2 interpolated the bands from 6150 irreducible k-points. The sums over the Fermi surface are at 300 K, without spin–orbit coupling. The plasma frequency is Drude's, unscreened. All electrons are taken to have one mean free path λ, which isn't calculated. Correlations that make electrons heavier are left out."], "values": {"plasma_frequency_eV": 2.43, "rms_fermi_velocity_1e5_m_per_s": 4.04, "resistivity_times_mean_free_path_1e-16_ohm_m2": 36.5, "lowest_plasma_frequency_eV": 2.24, "highest_plasma_frequency_eV": 2.78, "resistivity_times_mean_free_path_along_best_axis_1e-16_ohm_m2": 30.8, "resistivity_times_mean_free_path_along_worst_axis_1e-16_ohm_m2": 40.2}, "structure": {"cell": {"a": 5.796, "c": 20.06}, "sites": [["La", "6c", 0, 0, 0.2303], ["Pd", "18h", 0.1646, 0.8354, 0.6071], ["B", "3a", 0, 0, 0], ["Sb", "3b", 0, 0, 0.5]], "relaxed_in": "r²SCAN", "starting_structure": "a calculated one from the Alexandria database"}, "ground_state": {"method": "r²SCAN", "program": "dft", "energy_above_hull_meV_per_atom": 27, "magnetic_order": "none"}, "notes_on_the_results": {"notes": ["The plasma frequency is 2.24 eV in the ab plane and 2.78 along c, with a root mean square of 2.43. On their own k-mesh, these sums have 0.27 states per eV and atom at the Fermi level.", "The resistivity times λ is 40.2 × 10⁻¹⁶ Ω m² in the ab plane and 30.8 along c, with a harmonic mean of 36.5."]}, "run_times": {"this_property": ["r²SCAN single point with band energies (10 atoms, 245 k-points, bands at 55 k-points): 20 s on 4 vCPUs (AMD EPYC).", "r²SCAN single point with band energies, 16 runs (10 atoms, 245 k-points): from 13 s (bands at 144 k-points) to 36 s (bands at 1,025 k-points) on 16 vCPUs (AMD EPYC), summing to 7.1 min.", "BoltzTraP2, band interpolation and Boltzmann transport, 5 runs (10 atoms): from 4 s (3 bands, 55 irreducible k-points) to 36 s (3 bands, 2,236 irreducible k-points) on 4 vCPUs (AMD EPYC), summing to 55 s.", "BoltzTraP2, band interpolation and Boltzmann transport (10 atoms, 4 bands, 6,150 irreducible k-points): 3.0 min on 32 vCPUs (AMD EPYC).", "Together these used 3.6 vCPU-hours."]}}